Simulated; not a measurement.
{"formula": "GdNiO2", "space_group": "C2/m", "property": "band gap and magnetic moments under pressure", "method": {"name": "r²SCAN+U (U = 2.4 eV on Ni), from cells of slightly less and more volume with the shape and atoms relaxed, at 0 K", "program": "dft", "known_error": "In our tests of r²SCAN on nine mostly stiff crystals without moments, the gap's dE/d ln V was on average 1.0 eV from the measured one and its dE/dP 7 meV per GPa, though a soft crystal's error per GPa can be many times that, and those tests say nothing of a magnet's slopes."}, "notes": ["The remaining notes are on the crystal's structure and ground state.", "In our tests on oxides, the gap in r²SCAN with a U missed measured ones by 0.5 eV on average, and was about as often too wide as too narrow.", "r²SCAN+U can choose the wrong magnetic order, or give one to a crystal that really has none."], "caution": "Some of these results are doubtful; see the notes after them.", "values": {"gap_slope_with_pressure_meV_per_GPa": 4.8, "gap_slope_with_log_volume_eV": -0.55, "least_direct_gap_slope_with_log_volume_eV": null, "log_moment_slope_with_log_volume": 0.04, "hydrostatic_bulk_modulus_GPa": 115}, "structure": {"cell": {"a": 6.244, "b": 3.644, "c": 5.928, "beta": 107.68}, "sites": [["Gd", "2a", 0, 0, 0], ["Ni", "2d", 0, 0.5, 0.5], ["O", "4i", 0.386, 0, 0.1801]], "relaxed_in": "r²SCAN+U (U = 2.4 eV on Ni)", "starting_structure": "a calculated one from the Alexandria database"}, "ground_state": {"method": "r²SCAN+U", "program": "dft", "energy_above_hull_meV_per_atom": 296, "band_gap_eV": 2.39, "magnetic_order": "antiferromagnetic"}, "notes_on_the_results": {"notes": ["With 2% less and more volume (steps of 0.02 in ln V), and the shape and atoms relaxed, in the same magnetic order, the pressure changes by +2.36 and −2.23 GPa, which is a bulk modulus of 115 GPa. Each 1% of volume changes a by 0.40%, b by 0.39% and c by 0.39%, and the angles too.", "The r²SCAN+U gap changes by +8 meV when squeezed and by −13 meV when stretched, so dE/d ln V is −0.55 eV and dE/dP is 4.8 meV per GPa. The two sides differ, so that slope is rough.", "The least direct gap changes by +5 meV when squeezed and by −14 meV when stretched. Those make no single slope. The squeezed side alone gives a dE/d ln V of −0.23 eV and the stretched side −0.69, and neither counts as a result.", "The integral of the spin density's size, which is 2.04 μB per atom, changes by −0.09% when squeezed and by +0.08% when stretched, so d ln m/d ln V is 0.04.", "A slope of under 1 eV in the volume is within the method's error, so even its sign is unsure.", "The remaining notes are on the crystal's structure and ground state.", "The lowest calculated mixture of competing phases rests on the fitted energy of Ni, with which that metal's compounds are usually off by 0.1 eV for each of its atoms, and seldom by over 0.3. Alloys and other metal-rich compounds of Ni are left out in r²SCAN+U, and one of them might lower the mixture.", "In rougher runs, whose k-points may differ, another magnetic order has nearly the lowest one's energy, and a gap in r²SCAN+U that is about 0.4 eV narrower."]}, "run_times": {"this_property": ["r²SCAN+U relaxation in a fixed cell, 7 runs (16 atoms, 144 k-points, spin-polarised): from 66 s (4 steps) to 3.5 min (6 steps) on 16 vCPUs, summing to 15 min.", "r²SCAN+U single point with band energies, 3 runs (16 atoms, 144 k-points, bands at 66 k-points, spin-polarised): 28 to 56 s each on 16 vCPUs (AMD EPYC), summing to 2.1 min.", "Together these used 4.6 vCPU-hours."]}}